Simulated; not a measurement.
{"formula": "Tl2PaNp2Se6", "space_group": "C2/m", "property": "relaxed structure and formation energy", "method": {"name": "r²SCAN+rVV10", "program": "dft", "known_error": "On compounds of Pa to Cm in our tests, with or without rVV10, it missed over 50 measured formation enthalpies by 0.07 to 0.08 eV per atom and 147 volumes by 2.2% on average."}, "notes": ["A learned potential took the relaxation's first steps, and DFT finished it. No distortion of lower symmetry was looked for, except any that an order of spins or orbitals brings, so the crystal may be unstable against one.", "The values with spin–orbit coupling rest on a further run, with no atom moved and the spins started along c. All the others leave it out. With Pa to Cm we haven't tested the coupling's effect on the formation energy against measurement, and it can differ much between functionals and between programs.", "The hull is built from a list of measured and predicted phases of these elements, in the same method. Most of those were relaxed by a learned potential and then loosely by DFT, which in a few left the potential's cell as it was.", "In our tests the cohesive energies of Th to Cm missed by up to 1 eV per atom.", "Without spin–orbit coupling, which lowers free atoms of Tl, Pb, Bi and Po, the cohesive energy is too high.", "A label such as Se1 counts that element's sites, in the structure's order.", "Our list of phases has no other structure of this formula, so none was compared.", "Few compounds of Pa have been made, so a missing competing phase is likelier than usual.", "A partly filled 5f shell has several states in r²SCAN, and a calculation can end in one that is up to 0.1 eV per atom above the lowest, with another gap and another ranking of the magnetic orders.", "The moments on protactinium and neptunium are the spins alone, without the orbital moment, which opposes the spin and is usually as large or larger. The real moments on protactinium and neptunium, and their order, may be quite different, or they may vanish.", "Protactinium and neptunium have no stable isotopes, so this crystal is radioactive.", "With spin–orbit coupling a gap in r²SCAN+rVV10 is usually too narrow, so it needn't be nearer the real one than the gap without.", "r²SCAN+rVV10 can choose the wrong magnetic order, or give one to a crystal that really has none."], "caution": "Some of these results are doubtful; see the notes after them.", "values": {"formation_energy_eV_per_atom": -1.418, "energy_above_hull_meV_per_atom": 35, "cohesive_energy_eV_per_atom": 4.84, "band_gap_eV": 0.68, "gap_is_direct": false, "least_direct_gap_eV": 0.7, "density_g_per_cm3": 7.43, "volume_Å3_per_atom": 32.27, "magnetic_order": "antiferromagnetic", "kind_of_order_is_decided_in_this_method": null, "net_moment_μB_per_formula_unit": 0.0, "formation_energy_with_spin_orbit_eV_per_atom": -1.356, "band_gap_with_spin_orbit_eV": 0.52, "dimensions_of_bonding": 3, "is_polar": false, "nearest_neighbours_Å": {"Pa–Se": 2.87, "Np–Se": 2.93, "Tl–Se": 3.29}, "neighbours": {"Tl": "6 Se (2 at 3.29, 2 at 3.30 and 2 at 3.33 Å) [TlSe₆ octahedron, angles 78 to 101°]", "Pa": "6 Se at 2.87 Å [PaSe₆ octahedron]", "Np": "6 Se (2 at 2.93 and 4 at 2.94 Å) [NpSe₆ octahedron, angles 85 to 94°]", "Se1": "1 Pa at 2.87 Å, 2 Np at 2.94 Å and 2 Tl at 3.29 Å", "Se2": "1 Pa at 2.87 Å, 2 Np at 2.93 and 2.94 Å and 2 Tl at 3.30 and 3.33 Å"}, "lowest_mixture_of_other_formulas": [{"formula": "PaNp2Se5", "space_group": "Pnma", "share_of_atoms": 0.485, "formation_energy_eV_per_atom": -1.817, "structure_is_from": "Alexandria"}, {"formula": "Tl4PaSe4", "space_group": "C2/m", "share_of_atoms": 0.273, "formation_energy_eV_per_atom": -0.884, "structure_is_from": "Alexandria"}, {"formula": "TlNpSe2", "space_group": "R-3m", "share_of_atoms": 0.242, "formation_energy_eV_per_atom": -1.367, "structure_is_from": "OQMD"}], "energy_above_that_mixture_meV_per_atom": 35}, "structure": {"cell": {"a": 7.335, "b": 12.687, "c": 8.019, "beta": 107.97}, "sites": [["Tl", "4g", 0, 0.1684, 0], ["Pa", "2c", 0, 0, 0.5], ["Np", "4h", 0, 0.3336, 0.5], ["Se", "4i", 0.2548, 0, 0.2909], ["Se", "8j", 0.2329, 0.1634, 0.7073]], "relaxed_in": "r²SCAN+rVV10", "before_relaxation": {"source": "a calculated one from the Alexandria database", "space_group": "C2/m", "cell": {"a": 7.235, "b": 12.522, "c": 8.211, "beta": 107.36}, "sites": [["Tl", "4g", 0, 0.1685, 0], ["Pa", "2c", 0, 0, 0.5], ["Np", "4h", 0, 0.3335, 0.5], ["Se", "4i", 0.2571, 0, 0.2961], ["Se", "8j", 0.2318, 0.1637, 0.7024]]}}, "notes_on_the_results": {"notes": ["Through its 6 Se, Tl shares edges with 3 Tl, 2 Pa and 4 Np, and corners with 2 Pa and 4 Np. Through its 6 Se, Pa shares edges with 4 Tl and 6 Np, and corners with 4 Tl. Through its 6 Se, Np shares edges with 4 Tl, 3 Pa and 3 Np, and corners with 4 Tl.", "The formation energy is relative to hcp Tl, tetragonal Pa, α-Np and trigonal Se.", "Its gap is called direct or indirect in the zone of the magnetic cell, which is twice as large as the crystal's primitive cell and folds its bands. r²SCAN puts the filled 5f levels of protactinium and neptunium too high and the empty ones too low, so the real gap may be much wider than r²SCAN's.", "Spin–orbit coupling changes the gap by at most a third, and on average narrows the direct gaps by under a third of the least one, so the bands are taken not to be inverted by it. Its band edges weren't searched for again with spin–orbit coupling, so its gap with that may be too wide.", "A run with spin–orbit coupling can settle in several states, so it was started both afresh and from the saved density of a run without the coupling. The start from the density gives the values with the coupling, since it ended 116 meV per Pa or Np atom below the fresh start, which had a gap of 0.47 eV. The run without the coupling on the same k-mesh was started from the saved density too, since a fresh one doesn't reliably find the ground state. These starts can't rule out a still lower state. Each run that read the density was on the DFT code, and its time includes a repeat of the run that saved it."]}, "run_times": {"relaxation_and_ground_state": ["The learned potential PET-OMat, first guess at the structure, which DFT may not use (11 atoms): 8 s on 4 vCPUs (AMD EPYC).", "r²SCAN+rVV10 single point (11 atoms, 24 k-points, spin-polarised): 12 min on 4 vCPUs (Intel Xeon).", "r²SCAN+rVV10 single point, 17 runs (spin-polarised): from 76 s (11 atoms, 63 k-points, light settings) to 23 min (22 atoms, 32 k-points, light settings) on 16 vCPUs, summing to 78 min.", "r²SCAN+rVV10 relaxation, with its SCF unconverged, 2 runs (spin-polarised): 1.7 min (11 atoms, 63 k-points) and 2.4 min (22 atoms, 54 k-points) on 16 vCPUs.", "r²SCAN+rVV10 relaxation, 3 runs (spin-polarised): from 6.8 min (11 atoms, 5×5×5 k-mesh, 5 steps) to 26 min (11 atoms, 63 k-points, 10 steps) on 16 vCPUs (Intel Xeon), summing to 40 min.", "r²SCAN+rVV10 relaxation (22 atoms, 54 k-points, spin-polarised, 5 steps): 28 min on 32 vCPUs (Intel Xeon).", "r²SCAN+rVV10 single point, with its SCF unconverged, 3 runs (spin-polarised, light settings): from 2.4 min (11 atoms, 63 k-points) to 5.3 min (22 atoms, 32 k-points) on 16 vCPUs (Intel Xeon), summing to 13 min.", "r²SCAN+rVV10 single point with band energies, 5 runs (22 atoms, spin-polarised): from 2.9 min (24 k-points, bands at 8 k-points) to 26 min (54 k-points, bands at 76 k-points) on 16 vCPUs (Intel Xeon), summing to 75 min.", "r²SCAN+rVV10+SOC single point with band energies, 2 runs (22 atoms, 24 k-points, bands at 8 k-points): 24 to 28 min each on 16 vCPUs (Intel Xeon).", "r²SCAN+rVV10 single point with band energies, with its SCF unconverged (22 atoms, 96 k-points, bands at 8 k-points, spin-polarised): 15 min on 16 vCPUs (Intel Xeon).", "Together these used 89 vCPU-hours."]}}